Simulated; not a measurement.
{"material": "amorphous As₄₀Si₇Se₃₂.₃Te₂₀.₇", "family": "chalcogenide glasses", "design": {"Ge": 0, "As": 40, "Sb": 0, "Si": 7, "Ga": 0, "chalcogens": {"Se": 61, "Te": 39}}, "nominal_atomic_percent": {"As": 40, "Si": 7, "Se": 32.33, "Te": 20.67}, "method": "A learned potential (a NEP fitted to r²SCAN-D3) cooled 16 melts of about 400 atoms from 1400 K at 0.5 K/ps in LAMMPS. The melts were cooled under 0.1 GPa, which was then released. The densities and neighbours are the potential's, at 300 K, over the 16 that stayed amorphous. The mean coordination counts an atom's neighbours, which lie within 1.18 times the sum of the covalent radii. The neighbours are counted in the same way. The rest are means over small cells, which the potential quenched faster. r²SCAN-D3 in the DFT code relaxed the atoms without spin, in a cell whose volume the potential had set, and HSE06 was run on the result. A gap lies between a cell's highest filled and lowest empty levels at Γ. The gap without tail states leaves about four orbitals per hundred atoms out of each band. The formation energy is from the elements' crystals, with no correction. The quench is many orders of magnitude faster than any real melt's, and the glass has no hydrogen or pores, so a deposited film may be denser or lighter. This composition may crystallise or unmix when it is really melted. In tests r²SCAN-D3 lowered the potential's resting cells by 20 to 75 meV/atom, so the potential's structures are approximate.", "check_against_measurements": {"summary": "This method's density was compared with 44 bulk chalcogenide glasses. It was 5% low on average and 12% low at worst, and a change between any two was off by 4.4% (root mean square). Between like glasses of one series it did no better than keeping the volume of an atom constant. The error follows the composition, for a reason that is unchecked. Ge–As–Se glasses with at most 25% Ge and at least 60% Se were 6 to 10% too light and GeS₂ 12%, while selenides with 33 to 40% Ge were within 2%, glasses with Ga within about 3%, and tellurides 0 to 5% too light. The number density is the same quantity over the known mean mass, so it has the same errors. No deposited film was compared, and nor was any gap, formation energy or coordination number.", "properties": {"density": {"bar": "met", "least_change_taken_as_resolved": "13%"}, "number density": {"bar": "met", "least_change_taken_as_resolved": "13%"}}}, "density_g_per_cm3": {"mean": 4.429, "standard_error": 0.011}, "atoms_per_nm3": {"mean": 31.81, "standard_error": 0.083}, "mean_coordination": {"mean": 2.56, "standard_error": 0.002}, "formation_energy_ev_per_atom": {"mean": -0.025, "standard_error": 0.003}, "r2scan_gap_ev": {"mean": 0.831, "standard_error": 0.07}, "r2scan_gap_without_tail_states_ev": {"mean": 1.447, "standard_error": 0.041}, "hse06_gap_ev": {"mean": 1.208, "standard_error": 0.087}, "hse06_gap_without_tail_states_ev": {"mean": 1.877, "standard_error": 0.046}, "each_glass_density_g_per_cm3": [4.416, 4.452, 4.49, 4.427, 4.405, 4.448, 4.399, 4.455, 4.385, 4.438, 4.337, 4.412, 4.356, 4.472, 4.464, 4.5], "neighbours": {"As": {"As": {"number": 1.275, "distance_angstrom": 2.512}, "Si": {"number": 0.027, "distance_angstrom": 2.397}, "Se": {"number": 0.954, "distance_angstrom": 2.435}, "Te": {"number": 0.761, "distance_angstrom": 2.661}}, "Si": {"As": {"number": 0.152, "distance_angstrom": 2.397}, "Si": {"number": 0.004, "distance_angstrom": 2.372}, "Se": {"number": 3.616, "distance_angstrom": 2.297}, "Te": {"number": 0.228, "distance_angstrom": 2.534}}, "Se": {"As": {"number": 1.18, "distance_angstrom": 2.435}, "Si": {"number": 0.783, "distance_angstrom": 2.297}, "Se": {"number": 0.004, "distance_angstrom": 2.412}, "Te": {"number": 0.032, "distance_angstrom": 2.587}}, "Te": {"As": {"number": 1.472, "distance_angstrom": 2.661}, "Si": {"number": 0.077, "distance_angstrom": 2.534}, "Se": {"number": 0.051, "distance_angstrom": 2.587}, "Te": {"number": 0.469, "distance_angstrom": 2.823}}}, "small_cells": {"asked": 6, "relaxed": 6, "with_hse06": 6, "whose_relaxation_ended_early": 0, "with_crystalline_order": 0}, "run_times": ["a learned potential's quench at 0.5 K/ps in LAMMPS, 4 melts to a run, 4 runs (399 to 401 atoms): 6,733 to 7,931 s each on 4 vCPUs (AMD EPYC).", "a learned potential's quench of 6 small cells in LAMMPS (81 atoms): 302 s on 4 vCPUs (AMD EPYC).", "r²SCAN-D3 relaxation, 6 runs (79 to 81 atoms): 225 to 524 s each on 16 vCPUs (AMD EPYC).", "r²SCAN-D3 single point, 6 runs (79 to 81 atoms): 11 to 47 s each on 16 vCPUs (AMD EPYC, Intel Xeon).", "HSE06 single point, 6 runs (79 to 81 atoms): 36 to 51 s each on 16 vCPUs (AMD EPYC, Intel Xeon)."]}